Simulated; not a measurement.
{"formula": "C4H8Cl2NpO3", "space_group": "C2/c", "property": "surface energy and band edges", "of": {"face": "(1 1 -1)", "termination": "Cl (out of HCl), with H at 0.96 Å, H (out of HCl) at 1.28 Å and H at 1.60 Å beneath it as cut"}, "method": {"name": "r²SCAN+rVV10 on a slab, with HSE06 for the band edges that are marked so", "program": "dft", "known_error": "Magnets with a gap are untested, and on ten faces of other crystals ionisation energies were on average 0.8 eV too low in r²SCAN and 0.4 eV off in HSE06, and up to 1.7 and 1.1 too low."}, "notes": ["The slab was started in the crystal's magnetic order, and no other was tried at the face.", "Its f electrons can settle in other orbitals than the crystal's, which isn't checked directly. In our tests that moved a metal's surface energy by about 0.1 J/m², and made an oxide's far too high.", "The band edges are the crystal's own, and leave out the face's states in the gap.", "Layers, chains or molecules can stay where the learned potential left them, with forces under the limit, so the outer atoms' moves are unsure.", "The moments are sizes, for each element's outermost atoms, however deep those lie. Each is within a sphere whose radius is about 0.4 of its atom's shortest bond, so a change in that bond at the face changes the value by that alone.", "The cut isn't flat, but goes round some atoms.", "The cut breaks 2.9 Np–Cl (2.83 Å) bonds per nm², for the two new faces together.", "The slab's atoms weren't shaken in DFT, so any distortion that orders the orbitals at the face may have been missed. In our tests with a U on six faces whose ions have a choice of orbitals, shaking lowered two surface energies, by 12 and 23%.", "The slab is bare and stoichiometric. A learned potential (PET-OMat) chose its cut and starting positions, from which r²SCAN+rVV10 relaxed it, with its middle held. A reconstruction may have been missed.", "The remaining notes are on the crystal's structure and ground state.", "A partly filled 5f shell has several states in r²SCAN, and a calculation can end in one that is up to 0.1 eV per atom above the lowest, with another gap and another ranking of the magnetic orders.", "The ground state's moments on neptunium are the spins alone, without the orbital moments that spin–orbit coupling brings. The real moments on neptunium, and their order, may be quite different, or they may vanish.", "r²SCAN puts the filled 5f levels of neptunium too high and the empty ones too low, so the real gap may be much wider than r²SCAN's.", "With spin–orbit coupling a gap in r²SCAN+rVV10 is usually too narrow, so it needn't be nearer the real one than the gap without.", "r²SCAN+rVV10 can choose the wrong magnetic order, or give one to a crystal that really has none."], "caution": "Some of these results are doubtful; see the notes after them.", "structure": {"cell": {"a": 10.532, "b": 9.938, "c": 8.681, "beta": 110.82}, "sites": [["Np", "4e", 0, 0.0586, 0.25], ["H", "8f", 0.0752, 0.4676, 0.9368], ["H", "8f", 0.1358, 0.4033, 0.786], ["H", "8f", 0.1582, 0.3712, 0.1881], ["H", "8f", 0.1972, 0.3375, 0.4016], ["C", "8f", 0.0731, 0.4812, 0.8112], ["C", "8f", 0.1217, 0.379, 0.2909], ["O", "4e", 0, 0.2946, 0.25], ["O", "8f", 0.1772, 0.0614, 0.3275], ["Cl", "8f", 0, 0.158, 0.5549]], "relaxed_in": "r²SCAN+rVV10", "starting_structure": "a measured one from the Crystallography Open Database", "slab": {"atoms": 108, "thickness_A": 18.3, "surface_cell": {"a": 7.24, "b": 9.76, "gamma": 100.8}}}, "values": {"surface_energy_J_per_m2": 0.21, "ionisation_energy_eV": 7.37, "electron_affinity_eV": 6.2, "ionisation_energy_hse06_eV": 8.52, "electron_affinity_hse06_eV": 5.49, "gap_at_face_eV": 0.81, "filled_surface_states_above_valence_top_eV": 0.36, "tensile_surface_stress_averaged_over_directions_N_per_m": -0.1, "outer_atoms_move_out_from_slab_middle_A": {"Cl": -0.63}, "moment_within_spheres_of_topmost_atoms_μB": {"Np": 0.79}, "their_moment_within_spheres_in_the_crystal_μB": {"Np": 0.79}}, "ground_state": {"method": "r²SCAN+rVV10", "program": "dft", "energy_above_hull_meV_per_atom": 171, "magnetic_order": "antiferromagnetic", "kind_of_order_is_decided_in_this_method": false}, "notes_on_the_results": {"notes": ["Relaxing moves Cl atoms by up to 1.7 Å, so the values are of a face that has rearranged, and may no longer end as it was cut.", "The values leave out spin–orbit coupling, which takes the crystal's gap from 1.17 to 0.86 eV, and can move both band edges.", "The remaining notes are on the crystal's structure and ground state.", "Its volume ends 6% smaller than in the measured structure from which it began. The calculation leaves out thermal and zero-point expansion.", "The magnetic order is undecided, since the lowest states are too close to rank with confidence.", "The gap depends on the order: in r²SCAN+rVV10 and on the same k-points, another state, with a net moment of 1.0 μB per formula unit, has a gap that is 0.15 eV narrower."]}, "run_times": {"this_property": ["The learned potential PET-OMat, first guess at the structure, which DFT may not use (36 atoms): 11 s on 4 vCPUs (Intel Xeon).", "The learned potential PET-OMat, screening and relaxations of candidate slabs, 4 runs: from 3.0 min (at most 96 atoms, 1 face) to 17 min (at most 200 atoms, 10 faces) on 16 vCPUs (AMD EPYC), summing to 31 min.", "r²SCAN+rVV10 relaxation in a fixed cell, 6 runs (spin-polarised, cell with vacuum): from 15 min (108 atoms, 6 k-points, 5 steps) to 1.8 h (108 atoms, 12 k-points, 7 steps) on 16 vCPUs (Intel Xeon), summing to 5.0 h.", "r²SCAN+rVV10 single point, 12 runs (spin-polarised): from 82 s (36 atoms, 80 k-points) to 43 min (72 atoms, 16 k-points, cell with vacuum) on 16 vCPUs (Intel Xeon), summing to 2.9 h.", "r²SCAN+rVV10 single point with band energies, 4 runs (spin-polarised): from 67 s (36 atoms, 18 k-points, bands at 1 k-point) to 36 min (108 atoms, 16 k-points, bands at 20 k-points, cell with vacuum) on 16 vCPUs (Intel Xeon), summing to 86 min.", "HSE06 single point with band energies, 2 runs (36 atoms, 18 k-points, bands at 5 k-points, spin-polarised): 6.2 to 7.2 min each on 16 vCPUs (Intel Xeon).", "PBEsol+U single point, 2 runs (36 atoms, 9 k-points, spin-polarised): 20 to 29 s each on 4 vCPUs (AMD EPYC).", "PBEsol+U search for the lowest filling of the orbitals (36 atoms, 9 k-points, spin-polarised, light settings): 70 s on 4 vCPUs (AMD EPYC).", "HSE06 single point, 3 runs (72 atoms, spin-polarised, cell with vacuum): from 61 min (4 k-points) to 88 min (9 k-points) on 16 vCPUs (Intel Xeon), summing to 3.9 h.", "Together these used 224 vCPU-hours.", "These runs were for 3 cuts of its faces together."]}}